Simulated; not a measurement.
{"formula": "SrSnTeSe", "space_group": "Pmm2", "property": "band gap", "method": {"name": "HSE06, without phonons or spin–orbit coupling, but for the values that name the coupling", "program": "dft", "known_error": "In our tests on 27 semiconductors to which it gave under 1 eV, HSE06 missed the measured gap by 0.2 eV on average."}, "notes": ["HSE06's band edges were sought on its k-mesh, at points where the ground state's bands lie at or near their edges, and where its own levels pointed to a narrower gap. So a place that symmetry doesn't fix is usually taken from those bands, and is only rough.", "The change that spin–orbit coupling makes to the gap is from HSE06 made self-consistent with it.", "In our tests on 16 gaps under 4 eV, HSE06 with the coupling was 0.2 eV narrower than measured on average, and it can be 1 eV narrower in an ionic crystal.", "Coordinates of k are in the reciprocal axes of the conventional cell."], "values": {"band_gap_eV": 0.69, "gap_type": "indirect", "valence_top_at": "zone-boundary point k = (0.5, 0.5, 0)", "conduction_bottom_at": "near k = (0, 0.4, 0.5)", "least_direct_gap_eV": 0.89, "least_direct_gap_at": "near k = (0.07, 0.5, 0.5)", "band_gap_with_spin_orbit_eV": 0.56, "least_direct_gap_with_spin_orbit_eV": 0.68}, "structure": {"cell": {"a": 4.448, "b": 6.304, "c": 4.709}, "sites": [["Sr", "1a", 0, 0, 0], ["Sn", "1d", 0.5, 0.5, 0.4305], ["Te", "1c", 0.5, 0, 0.4968], ["Se", "1b", 0, 0.5, 0.0512]], "relaxed_in": "r²SCAN+rVV10", "starting_structure": "a calculated one from the Alexandria database"}, "ground_state": {"method": "r²SCAN+rVV10", "program": "dft", "energy_above_hull_meV_per_atom": 112, "band_gap_eV": 0.52, "band_gap_with_spin_orbit_eV": 0.4, "magnetic_order": "none"}, "run_times": {"this_property": ["HSE06 single point with band energies, 2 runs (4 atoms): 12 s (36 k-points, bands at 5 k-points) and 15 s (108 k-points, bands at 11 k-points) on 16 vCPUs (AMD EPYC).", "HSE06+SOC single point with band energies (4 atoms, 36 k-points, bands at 5 k-points): 48 s on 16 vCPUs (AMD EPYC).", "Together these used 20 vCPU-minutes."]}}